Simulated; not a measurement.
{"formula": "LiYbW2O8", "space_group": "P2/c", "property": "a calculation that gave no result", "of": "the electronic and static permittivities, Born charges and optical vibrations at Γ", "method": {"name": "the dielectric response, starting from the crystal as relaxed in r²SCAN+D4", "program": "our DFT code", "in_general": "Perturbation theory gives the electronic permittivity and, except in most magnets, the Born charges. Where it can't take the ground state's functional, another stands in. Harmonic vibrations give the ions' part. Against measurements, r²SCAN's electronic permittivity was typically 5% off (HSE06's 2%), at worst 31% high or 66% low, and the top frequency 3%. Across 120 crystals, r²SCAN's static permittivity was typically 4% off below 20, and 21% above. Our DFT code gives the electrons' response and force constants. A repeat uses VASP. Our own scripts take slopes where runs give only forces or Berry phases, impose symmetry and sum rules, find the modes, and apply Gonze and Lee's formulas."}, "notes": ["Its times may leave out other runs that it had begun."], "structure": {"cell": {"a": 4.954, "b": 5.833, "c": 10.805, "beta": 114.63}, "sites": [["Li", "2e", 0, 0.2293, 0.25], ["Yb", "2f", 0.5, 0.8149, 0.25], ["W", "4g", 0.2655, 0.3192, 0.0159], ["O", "4g", 0.1544, 0.3933, 0.5977], ["O", "4g", 0.2258, 0.1254, 0.1341], ["O", "4g", 0.2825, 0.1329, 0.8878], ["O", "4g", 0.3466, 0.4079, 0.3876]], "relaxed_in": "r²SCAN+D4", "starting_structure": "a calculated one from the Materials Project"}, "notes_on_the_results": {"notes": ["The electrons did not reach self-consistency."]}, "run_times": {"this_calculation": ["Our DFT code, r²SCAN+D4 single point with Berry-phase polarisation (48 atoms, 112 k-points, spin-polarised): 20 min on 16 vCPUs (Intel Xeon).", "Our DFT code, r²SCAN+D4 single point with Berry-phase polarisation, with its SCF unconverged, 5 runs (48 atoms, 112 k-points, spin-polarised): 17 to 37 min each on 16 vCPUs (AMD EPYC), summing to 2.1 h.", "Together these used 39 vCPU-hours."]}}